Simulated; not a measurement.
{"formula": "Ni3TeO6", "space_group": "R3", "property": "sound speeds, the Debye temperature, and rough estimates of the thermal conductivity", "method": {"name": "Christoffel's equation for sound, starting from the crystal as relaxed in MS2", "program": "VASP 6.6.1", "in_general": "The elastic constants, from strained cells in the ground state's own method, give the speeds and the Debye temperature. Cahill's model gives the conductivity of a glass, and Slack's formula a rough one for the crystal, with no scattering calculated and the anharmonicity guessed from Poisson's ratio. In our test on 51 measured crystals, with r²SCAN's elastic constants, Slack's was typically off by a factor of 2.6, either way. The ground state's own program gives the stresses. Our own scripts fit the elastic constants to them, and apply the published formulas."}, "values": {"longitudinal_sound_speed_of_a_polycrystal_in_km/s": null, "shear_sound_speed_of_a_polycrystal_in_km/s": null, "Debye_mean_of_the_sound_speeds_in_km/s": null, "highest_sound_speed_in_any_direction_in_km/s": null, "lowest_sound_speed_in_any_direction_in_km/s": null, "acoustic_impedance_of_a_polycrystal_in_MRayl": null, "Debye_temperature_from_the_elastic_constants_in_K": null, "least_lattice_thermal_conductivity_at_300_K_by_Cahill's_model_in_W/(m_K)": null, "lattice_thermal_conductivity_at_300_K_by_Slack's_formula_in_W/(m_K)": null}, "structure": {"cell": {"a": 5.097, "c": 13.766}, "sites": [["Ni", "3a", 0, 0, 0], ["Ni", "3a", 0, 0, 0.2011], ["Ni", "3a", 0, 0, 0.4941], ["Te", "3a", 0, 0, 0.6934], ["O", "9b", 0.0298, 0.686, 0.7631], ["O", "9b", 0.0374, 0.3693, 0.2676]], "relaxed_in": "MS2", "starting_structure": "a measured one from the Crystallography Open Database"}, "notes_on_the_results": {"notes": ["Sound, from the elastic constants by VASP's MS2: not settled. A strained cell lies 0.4 meV per atom lower than it would if its stress were linear in the strain, so the stresses give no reliable elastic constants. That can happen where a strain lets an open shell's orbitals or spins settle into another state, or where the crystal is near an instability."]}, "run_times": {"this_calculation": ["The learned potential PET-OMat, finite-difference Hessian to precondition DFT's relaxation, 5 runs (10 atoms): 10 to 12 s each on 4 vCPUs (Intel Xeon), summing to 54 s.", "VASP, MS2 relaxation in a fixed cell for the elastic constants, 4 runs (10 atoms, 6×6×6 k-mesh, spin-polarised): from 15 min (4 steps) to 33 min (11 steps) on 32 vCPUs (Intel Xeon), summing to 99 min.", "VASP, MS2 relaxation in a fixed cell for the elastic constants (10 atoms, 6×6×6 k-mesh, spin-polarised, 3 steps): 8.6 min on 16 vCPUs (AMD EPYC).", "Together these used 55 vCPU-hours."]}}